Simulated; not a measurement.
{"formula": "Ni2HfSn", "space_group": "Fm-3m", "property": "the elastic constants, and the bulk, shear and Young's moduli, in a hybrid", "method": {"name": "small strains in a hybrid, starting from the crystal as relaxed in r²SCAN0", "program": "dft", "run_in": "r²SCAN0", "as_run": ["The DFT code strained the relaxed crystal in r²SCAN0. Its stresses are corrected for a coarse k-mesh by runs of r²SCAN. r²SCAN has next to no gap there, so that correction is rough. With unscreened exchange a metal's shear constants may be further off."], "in_general": "The crystal is strained slightly along each independent direction, in the hybrid that relaxed it and its own magnetic order. Each cell's atoms are relaxed on a coarse k-mesh, and r²SCAN's change of stress on a fine one corrects for that, except in a magnetic or correlated insulator, or where a strain nearly closes r²SCAN's gap. The moduli are Hill's means at 0 K. The DFT code relaxes the crystal and each strained cell's atoms, and gives the stresses. Our own scripts combine them and fit the constants.", "caveats": ["Those differ slightly, which adds to the error of any difference between the runs, and can by itself fail a check."]}, "caution": "Some of these results are doubtful; see the notes after them.", "values": {"bulk_modulus_in_GPa": 179, "shear_modulus_in_GPa": 65, "Young's_modulus_in_GPa": 175}, "structure": {"cell": {"a": 6.197}, "sites": [["Ni", "8c", 0.25, 0.25, 0.25], ["Hf", "4a", 0, 0, 0], ["Sn", "4b", 0.5, 0.5, 0.5]], "relaxed_in": "r²SCAN0", "starting_structure": "a measured one from the Crystallography Open Database"}, "notes_on_the_results": {"notes": ["The DFT code strained the relaxed crystal in r²SCAN0. Its stresses are corrected for a coarse k-mesh by runs of r²SCAN. r²SCAN has next to no gap there, so that correction is rough. With unscreened exchange a metal's shear constants may be further off.", "Elastic constants in GPa (atoms relaxed under strains of about 2%): C₁₁ = 226, C₁₂ = 155, C₄₄ = 98.0.", "A polycrystal, by Hill's mean: bulk modulus 179 GPa, shear modulus 65.4 GPa, Young's modulus 175 GPa, Poisson's ratio 0.34.", "With 512 k-points on the coarse mesh in place of 343, the bulk and shear moduli are 179 and 68.2 GPa, and single strains' stiffnesses move by up to 13%.", "Held at the hybrid's lattice and not its own, and with its atoms relaxed, r²SCAN gives a bulk modulus of 181 GPa and a shear modulus of 59.7 GPa."], "on_the_method": {"caveats": ["With 512 k-points on the coarse mesh in place of 343, the bulk and shear moduli are 179 and 68.2 GPa, and single strains' stiffnesses move by up to 13%."]}}, "run_times": {"this_calculation": ["r²SCAN relaxation in a fixed cell for the elastic constants, 3 runs (4 atoms, 17×17×17 k-mesh): from 17 s (1 step) to 57 s (3 steps) on 16 vCPUs, summing to 99 s.", "r²SCAN0 relaxation in a fixed cell for the elastic constants, 2 runs (4 atoms, 7×7×7 k-mesh, 3 steps): 2.5 to 4.0 min each on 16 vCPUs (AMD EPYC).", "r²SCAN single point for the elastic constants, 4 runs (4 atoms): from 7 s (7×7×7 k-mesh) to 9 s (8×8×8 k-mesh) on 4 vCPUs (Intel Xeon), summing to 32 s.", "r²SCAN single point for the elastic constants, 2 runs (4 atoms, 17×17×17 k-mesh): 48 to 53 s each on 4 vCPUs (Intel Xeon).", "r²SCAN0 single point for the elastic constants, 2 runs (4 atoms, 8×8×8 k-mesh): 70 s to 2.2 min each on 16 vCPUs (AMD EPYC).", "Together these used 3.2 vCPU-hours."]}}